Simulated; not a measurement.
{"formula": "In3Al", "space_group": "P4/mmm", "property": "relaxed structure and formation energy", "method": {"name": "r²SCAN", "program": "dft", "known_error": "On alloys and other crystals with few anions or none in our tests, it missed measured formation enthalpies by 0.05 eV per atom and volumes by 1.5% on average. Its competing phases and elements may have used any of our builds. Put on one zero, their energies agreed within 0.13 meV per atom in nine of ten, but about one magnetic run in fifty ended in another state."}, "notes": ["A learned potential took the relaxation's first steps, and DFT finished it. No distortion of lower symmetry was looked for, except any that an order of spins or orbitals brings, so the crystal may be unstable against one.", "The hull is built from a list of measured and predicted phases of these elements, in the same method. Most of those were relaxed by a learned potential and then loosely by DFT, which in a few left the potential's cell as it was.", "The states at the Fermi level are averaged over about 0.1 eV.", "A label such as In1 counts that element's sites, in the structure's order.", "Our list of phases has no other structure of this formula, so none was compared."], "structure": {"cell": {"a": 3.152, "c": 9.607}, "sites": [["In", "1a", 0, 0, 0], ["In", "2h", 0.5, 0.5, 0.2753], ["Al", "1b", 0, 0, 0.5]], "relaxed_in": "r²SCAN", "before_relaxation": {"source": "a calculated one from the Alexandria database", "space_group": "P4/mmm", "cell": {"a": 3.366, "c": 8.738}, "sites": [["In", "1a", 0, 0, 0], ["In", "2h", 0.5, 0.5, 0.2781], ["Al", "1b", 0, 0, 0.5]]}}, "values": {"formation_energy_eV_per_atom": 0.108, "energy_above_hull_meV_per_atom": 122, "cohesive_energy_eV_per_atom": 2.59, "band_gap_eV": 0.0, "states_at_fermi_level_per_eV_per_atom": 0.42, "unenhanced_sommerfeld_coefficient_mJ_per_K2_per_mol_of_atoms": 1.0, "density_g_per_cm3": 6.46, "volume_Å3_per_atom": 23.85, "magnetic_order": "none", "dimensions_of_bonding": 3, "is_polar": false, "nearest_neighbours_Å": {"In–Al": 3.1, "In–In": 3.15}, "neighbours": {"In1": "12 In (4 at 3.15 and 8 at 3.46 Å) [cuboctahedron]", "In2": "4 Al at 3.10 Å and 8 In (4 at 3.15 and 4 at 3.46 Å) [cuboctahedron]", "Al": "8 In at 3.10 Å and 4 Al at 3.15 Å [cuboctahedron]"}, "lowest_mixture_of_other_formulas": [{"formula": "In", "space_group": "Cmce", "share_of_atoms": 0.75, "formation_energy_eV_per_atom": -0.019, "lies_below_the_elements_reference": true, "structure_is_by_analogy": true}, {"formula": "Al", "share_of_atoms": 0.25}], "energy_above_that_mixture_meV_per_atom": 122}, "notes_on_the_results": {"notes": ["The formation energy is relative to tetragonal In and fcc Al.", "The relaxed crystal is itself among the listed phases, one built by analogy with a form of TlIn₃.", "No lower state came from starting with parallel or opposed spins."]}, "run_times": {"relaxation_and_ground_state": ["The learned potential PET-MAD, first guess at the structure, which DFT may not use (4 atoms): 10 s on 4 vCPUs (AMD EPYC).", "r²SCAN single point, 10 runs: from 7 s (4 atoms, 384 k-points, light settings) to 25 s (8 atoms, 200 k-points, spin-polarised, light settings) on 4 vCPUs (Intel Xeon), summing to 2.0 min.", "r²SCAN relaxation, 2 runs (4 atoms): 17 s (392 k-points, 6 steps) and 19 s (384 k-points, 10 steps) on 4 vCPUs (Intel Xeon).", "r²SCAN relaxation (4 atoms, 2,250 k-points, 8 steps): 6 s on 16 vCPUs (AMD EPYC).", "r²SCAN single point with band energies (4 atoms, 486 k-points, bands at 234 k-points): 14 s on 4 vCPUs (Intel Xeon).", "Together these used 14 vCPU-minutes."]}}